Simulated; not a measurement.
{"formula": "HfTaSe4", "space_group": "P2/m", "property": "electric field gradients and quadrupole couplings", "method": {"name": "r²SCAN+rVV10", "program": "dft", "known_error": "In our tests on 74 crystals, 83 quadrupole couplings of various elements lay typically 10% from the measured ones, and within 25% four times in five, though small ones can be far off."}, "notes": ["The gradients are for atoms at rest. Vzz is the tensor's principal value of largest size. A coupling is the size of eQVzz/h, for the isotope's tabulated quadrupole moment Q (Stone, IAEA, INDC(NDS)-0833, 2021). A site's number counts its element's sites in the structure's order.", "Spin–orbit coupling is left out, which can move the gradients at and beside Hf and Ta. In our tests it moved some heavy elements' by next to nothing, and Bi's in Bi₂Se₃ by over half."], "caution": "Some of these results are doubtful; see the notes after them.", "values": {"sites": {"Hf": {"Vzz_1e21_V_per_m2": -10.8, "asymmetry": 0.3, "Vzz_axis": "at 52° to its shortest bond (to Se)", "isotope": "177Hf", "quadrupole_coupling_size_MHz": 880, "highest_NQR_line_MHz": 187}, "Ta": {"Vzz_1e21_V_per_m2": -13.9, "asymmetry": 0.35, "isotope": "181Ta", "quadrupole_coupling_size_MHz": 1067, "highest_NQR_line_MHz": 226}, "Se1": {"Vzz_1e21_V_per_m2": -3.05, "asymmetry": 0.87}, "Se2": {"Vzz_1e21_V_per_m2": 2.87, "asymmetry": 0.08}}}, "structure": {"cell": {"a": 6.271, "b": 3.601, "c": 6.703, "beta": 107.57}, "sites": [["Hf", "1a", 0, 0, 0], ["Ta", "1e", 0.5, 0.5, 0], ["Se", "2m", 0.2581, 0, 0.7505], ["Se", "2n", 0.2558, 0.5, 0.2518]], "relaxed_in": "r²SCAN+rVV10", "starting_structure": "a calculated one from the Alexandria database"}, "ground_state": {"method": "r²SCAN+rVV10", "program": "dft", "energy_above_hull_meV_per_atom": 52, "magnetic_order": "none"}, "notes_on_the_results": {"notes": ["At Ta, Se1 and Se2, a coarser mesh of k-points may change the gradient by up to a quarter, or by 0.04 × 10²¹ V/m² where it is small.", "Where the asymmetry is near 1, Vzz's sign and axis say little."]}, "run_times": {"this_property": ["r²SCAN+rVV10 single point with electric field gradients, 2 runs (6 atoms): 19 s (1,260 k-points) and 43 s (2,808 k-points) on 16 vCPUs (Intel Xeon)."]}}